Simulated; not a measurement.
{"formula": "Bi10O12(SeO4)3", "space_group": "C2", "property": "point defect", "of": {"defect": "C on O's site", "site": ["O", "4c", 0.1686, 0.7366, 0.9735]}, "method": {"name": "HSE06 supercell at one k-point, with the atoms held where r²SCAN left them after a search in PBEsol, and corrected for its size", "program": "VASP 6.6.1, with our DFT code for the band gap and the permittivities, and pydefect 0.10.1 for the correction"}, "notes": ["Charges from +2 to −2 were calculated, in a supercell of 74 atoms whose images lie 10.2 Å apart. There, at one mean-value k-point, away from Γ, VASP relaxed 18 defect structures with PBEsol, and then, with r²SCAN, the best at each charge that the defect held. A relaxation stops, often at its first step in the second functional, once it is predicted to gain under 4 meV more in the first or 8 meV in the second, and that gain is counted. One that runs out of steps may have up to 50 meV left. The size correction (after Kumagai and Oba) uses a static permittivity of 20 to 44 by axis. Of three sites it is on the one that is lowest at a charge of −2, by 0.25 and 0.94 eV in PBEsol. Its other charges were started only there, and on another site its levels may differ. Of the 13 sites that O has, only three were calculated.", "In such a compound of Bi, HSE06's gap may be too wide as well as too narrow, and the levels' depths err with it.", "The remaining notes are on the crystal's structure and ground state.", "With spin–orbit coupling a gap in r²SCAN is usually too narrow, so it needn't be nearer the real one than the gap without."], "caution": "Some of these results are doubtful; see the notes after them.", "structure": {"cell": {"a": 23.791, "b": 5.706, "c": 8.502, "beta": 97}, "sites": [["Bi", "4c", 0.0347, 0, 0.3156], ["Bi", "4c", 0.077, 0.4985, 0.5877], ["Bi", "4c", 0.1463, 0.4959, 0.2398], ["Bi", "4c", 0.1933, 0.9236, 0.5443], ["Bi", "4c", 0.2412, 0.4961, 0.8152], ["Se", "2a", 0, 0.4875, 0], ["Se", "4c", 0.1304, 0.9728, 0.9177], ["O", "2b", 0, 0.2064, 0.5], ["O", "2b", 0, 0.7231, 0.5], ["O", "4c", 0.0201, 0.3278, 0.8553], ["O", "4c", 0.0526, 0.6543, 0.079], ["O", "4c", 0.0798, 0.9031, 0.7759], ["O", "4c", 0.1007, 0.274, 0.3942], ["O", "4c", 0.1077, 0.7578, 0.4154], ["O", "4c", 0.1127, 0.0972, 0.0794], ["O", "4c", 0.1686, 0.7366, 0.9735], ["O", "4c", 0.1739, 0.1518, 0.8371], ["O", "4c", 0.1771, 0.5726, 0.6336], ["O", "4c", 0.2207, 0.7593, 0.3395], ["O", "4c", 0.2235, 0.2758, 0.3129]], "relaxed_in": "r²SCAN", "starting_structure": "a guess, made by putting other elements into another crystal's structure, and relaxing or resizing it with learned potentials"}, "values": {"host_band_gap_eV": 3.91, "stable_charges": null, "transition_levels": [{"charges": "+2/+1", "above_valence_band_eV": null, "below_conduction_band_eV": null}, {"charges": "+1/0", "above_valence_band_eV": null, "below_conduction_band_eV": null}, {"charges": "0/-2", "above_valence_band_eV": null, "below_conduction_band_eV": null}]}, "ground_state": {"method": "r²SCAN", "program": "our DFT code", "energy_above_hull_meV_per_atom": 0, "magnetic_order": "none"}, "notes_on_the_results": {"notes": ["VASP then ran HSE06 on four of the defect's structures and on the perfect cell, with the atoms held. Those are the states that were stable in r²SCAN or might become so, and the hybrid hasn't tested any other charge. The valence-band top is the perfect cell's highest level, moved by r²SCAN's step from its k-point to the true top, and the gap of 3.9 eV is HSE06's by our DFT code. These values leave out spin–orbit coupling, which narrows the ground state's gap by 0.28 eV.", "The study in r²SCAN has these doubts. At a charge of −2, but for the move of the conduction-band bottom to HSE06's, electrons are bound hardly more deeply than in the perfect crystal, if at all, and may lie on the host. So that charge isn't counted. Whether a charge more positive than −1 is stable isn't known, since that turns on an energy that this method can't give. Whether a charge more negative than −1 is stable isn't known, since that turns on an energy that this method can't give. The hybrid ran only on its structures, so a level beside a charge of −2 isn't settled here either.", "As the Fermi level rises through the gap, the defect's charge seems to go from +2 to +1, then 0, then −2. (+2/+1) isn't settled, and came out 1.69 eV above the valence-band top and 2.21 eV below the conduction-band bottom. (+1/0) isn't settled, and came out 2.00 eV above the valence-band top and 1.91 eV below the conduction-band bottom. (0/−2) isn't settled: at a charge of −1, the search for a trapped hole found only one that has at most a quarter of its orbital on any one atom, and whose depth this method can't give. Such a carrier can still be a small polaron that one atom shares with its neighbours. By r²SCAN or r²SCAN+rVV10, with the self-interaction taken out, most that we examined had over two thirds of their orbital on seven atoms. Whatever that state's energy, the charges 0 and −2 cross 2.89 eV above the valence-band top and 1.02 eV below the conduction-band bottom. The charge of 0 may not be stable at all, since the state at a charge of −1 may lie lower.", "Counting from the valence-band top, the study from r²SCAN's energies, in the same gap, has (+2/+1) at 1.53 eV; (+1/0) at 1.94 eV; (0/−2) unsettled at 2.80 eV. Not all of that study's levels are settled.", "At a charge of −2, it has 1 O at 1.37 Å and 1 Se at 1.85 Å, where O had 1 Se at 1.66 Å, and lies 1.2 Å off the site, and 3 O atoms have moved 1.4 to 1.9 Å off their sites. At a charge of 0, it has 1 O at 1.21 Å, where O had 1 Se at 1.66 Å (of which 1 Se is now 2.19 Å away), and lies 1.1 Å off the site, and 3 O atoms have moved 1.2 to 1.5 Å off their sites. At a charge of +1, with one unpaired electron and 34% of the atoms' spin on one Se, it has 1 O at 1.18 Å, where O had 1 Se at 1.66 Å (of which 1 Se is now 2.34 Å away), and lies 0.8 Å off the site, and 2 O atoms have moved 1.4 to 1.8 Å off their sites. At a charge of +2, it has 1 O at 1.16 Å, where O had 1 Se at 1.66 Å (of which 1 Se is now 2.95 Å away), and lies 2.0 Å off the site, and one Se atom has moved 1.0 Å off its site.", "At a charge of +2, HSE06 leaves a force of 1.5 eV/Å, net of any in the perfect cell, on an atom, so that state might gain up to some tenths of an eV by relaxing.", "At a charge of +2 it has moved so far that it is really an interstitial beside a vacancy. Only the nearest neighbours are listed, so longer bonds may be left out.", "The remaining notes are on the crystal's structure and ground state.", "The ground state's band edges weren't searched for again with spin–orbit coupling, so its gap with that may be too wide.", "Without spin–orbit coupling, a wide gap in r²SCAN of an oxide of Bi is typically within about 10% of the measured edge of absorption."], "on_the_method": {"known_error": "Only two deep acceptors' levels were checked, which were 0.06 and 0.13 eV deeper than measured."}}, "run_times": {"this_property": ["Our DFT code, r²SCAN single point, 2 runs (37 atoms): 15 s (25 k-points) and 37 s (80 k-points) on 16 vCPUs (AMD EPYC).", "Our DFT code, HSE06 single point with band energies (37 atoms, 15 k-points, bands at 6 k-points): 19 min on 16 vCPUs (Intel Xeon).", "Our DFT code, r²SCAN single point with band energies (37 atoms, 36 k-points, bands at 4 k-points): 30 s on 16 vCPUs (Intel Xeon).", "Our DFT code, r²SCAN DFPT Γ-point phonons, permittivity and Born charges with their ground state (37 atoms, 25 k-points, further k-points of its own for the field's response): 4.6 min on 16 vCPUs (AMD EPYC).", "Our DFT code, r²SCAN DFPT Γ-point phonons with their ground state (37 atoms, 80 k-points): 14 min on 16 vCPUs (AMD EPYC).", "pydefect, finite-size charge corrections, 26 runs: 2 to 3 s each on 4 vCPUs (Intel Xeon), summing to 60 s.", "Its runs, timed or not, include those on the perfect crystal, and the semilocal search for the defect's structures."]}}